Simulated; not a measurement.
{"formula": "HfRuPtZn", "space_group": "F-43m", "property": "electron–phonon coupling and superconductivity", "method": {"name": "Harmonic phonons and their coupling to the electrons by linear response in r²SCAN, without spin–orbit coupling, and then the isotropic Eliashberg equations, with an assumed μ* of 0.13, the conventional value (arXiv:cond-mat/9604124), which we take at the phonons' root mean square energy", "program": "dft", "known_error": "In our tests on 39 superconductors it gave 0.3 to 5.5 times the measured transition temperature, and typically 1.3 times, on 20 its λ was typically 1.5 times the value inferred from experiment, and a few metals that hardly superconduct, or don't, got transitions of up to 12 K."}, "notes": ["The mesh of phonons stands for a supercell 13 Å wide. The electrons' smearing of 0.4 eV, with which the phonons were calculated, can hide a weak charge-density wave. For the sums over the Fermi surface, the phonons and their coupling were interpolated onto a much denser mesh.", "Spin–orbit coupling is left out, which may matter with Pt.", "A transition temperature of zero means that none was found down to 0.1 K."], "caution": "Some of these results are doubtful; see the notes after them.", "values": {"electron_phonon_coupling_lambda": 0.05, "lambda_by_the_element_that_moves": {"Hf": 0.02, "Ru": 0.01, "Pt": 0.02, "Zn": 0.01}, "three_lowest_branches_share_of_lambda_percent": 49, "most_strongly_coupled_share_of_the_zone_that_gives_half_of_lambda_percent": 21, "superconducting_temperature_K": 0.0, "superconducting_temperature_at_other_mu_star_K": {"0.10": 0, "0.16": 0}, "superconducting_temperature_anisotropic_K": 0.0, "sommerfeld_coefficient_with_phonon_enhancement_mJ_per_K2_per_mol_of_formula_units": 0.81, "states_of_both_spins_at_fermi_level_per_eV_per_atom": 0.08, "plasma_energy_eV": 2.5, "root_mean_square_fermi_speed_1e6_m_per_s": 0.69, "coupling_weighted_logarithmic_mean_phonon_energy_meV": 14, "coupling_weighted_root_mean_square_phonon_energy_meV": 17, "lambda_times_mean_square_phonon_energy_meV2": 15, "phonon_energy_below_which_half_of_lambda_lies_meV": 15, "highest_phonon_energy_meV": 27}, "structure": {"cell": {"a": 6.282}, "sites": [["Hf", "4a", 0, 0, 0], ["Ru", "4c", 0.25, 0.25, 0.25], ["Pt", "4d", 0.75, 0.75, 0.75], ["Zn", "4b", 0.5, 0.5, 0.5]], "relaxed_in": "r²SCAN", "starting_structure": "a calculated one from the Open Quantum Materials Database"}, "ground_state": {"method": "r²SCAN", "program": "dft", "energy_above_hull_meV_per_atom": 0, "magnetic_order": "none"}, "notes_on_the_results": {"notes": ["With an eighth of the points on the mesh for the Fermi surface, λ comes out 4% higher. The full mesh's density of states is within 3% of the converged one. The phonons' own mesh wasn't refined. The phonons were calculated directly at none of the wavevectors that would double the primitive cell, so an instability there could be missed."]}, "run_times": {"this_property": ["r²SCAN single point (4 atoms, 5×5×5 k-mesh): 4 s on 4 vCPUs (Intel Xeon).", "r²SCAN relaxation, 2 runs (4 atoms): 10 s (9×9×9 k-mesh, 3 steps) and 15 s (15×15×15 k-mesh, 2 steps) on 4 vCPUs (Intel Xeon).", "r²SCAN DFPT electron–phonon coupling with its ground state, Boltzmann resistivity and Eliashberg equations (4 atoms, 9×9×9 k-mesh, 3×3×3 q-mesh, 22×22×22 fine k- and q-mesh): 9.2 min on 16 vCPUs (Intel Xeon).", "Together these used 2.5 vCPU-hours."]}}